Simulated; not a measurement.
{"formula": "BeH2", "space_group": "Ibam", "property": "relaxed structure and ground state", "method": {"name": "r²SCAN+D3", "program": "dft", "in_general": "The crystal is relaxed with density functional theory in a plane-wave PAW code, using r²SCAN+D3, with spin. That is r²SCAN, a meta-GGA functional, with the D3(BJ) correction for dispersion forces. DFT starts from a learned potential's guess (PET-MAD or PET-OMat) where that lies near the starting structure, and from the starting structure too where the guess goes far. A few collinear magnetic orders are tried wherever a moment survives, and the relaxation keeps the starting symmetry unless such an order lowers it. All this is at 0 K, for perfectly ordered crystals, without zero-point energy, spin–orbit coupling or a Hubbard U. D3 adds an attraction between pairs of atoms, whose strength goes by their elements and their numbers of neighbours. It is used with Becke–Johnson damping and without its three-body term. D4 has one, but its pair terms differ too, since they depend on charges and have other fitted numbers. In the binding between layers, chains or molecules, that difference outweighed the triples in about half of 38 crystals that we compared. For some elements the pairs' strength can change abruptly with the number of neighbours, which put steps of up to 75 meV per atom in the energies of their measured crystals as we scaled the cells. Such steps turned up with Cr, Mn, Fe, Co, Ni, Ge, Mo, Tc, Ru, Pd, In, Sn, W, Re, Tl and Pb, though seldom with some of them."}, "values": {"volume_Å3_per_atom": 7.51, "density_g_per_cm3": 0.81, "formation_energy_eV_per_atom": -0.081, "band_gap_eV": 5.93, "least_direct_gap_eV": 5.93, "magnetic_order": "none"}, "structure": {"cell": {"a": 4.031, "b": 8.855, "c": 7.572}, "sites": [["Be", "4a", 0, 0, 0.25], ["Be", "8j", 0.1232, 0.1682, 0], ["H", "8j", 0.228, 0.8138, 0], ["H", "16k", 0.2307, 0.0887, 0.1525]], "relaxed_in": "r²SCAN+D3", "starting_structure": "a measured one from the Crystallography Open Database", "before_relaxation": {"space_group": "Ibam", "cell": {"a": 4.16, "b": 9.082, "c": 7.707}, "sites": [["Be", "4a", 0, 0, 0.25], ["Be", "8j", 0.1253, 0.1699, 0], ["H", "8j", 0.2177, 0.8055, 0], ["H", "16k", 0.1949, 0.0895, 0.1515]]}}, "measured": ["Measured at an unlisted temperature: a = 4.160 Å, b = 9.082 Å and c = 7.707 Å (Smith et al., Solid State Communications 67, 491, 1988; COD 1540992). The relaxed volume is 7.2% smaller. In the measured cell, the relaxed fractional coordinates put every atom but H within 0.02 Å of its measured place, and every H within 0.15 Å. A measured place of H is often rough, above all where it was found with X-rays, which hardly see H and put it too near the atom that it is bonded to."], "notes_on_the_results": {"notes": ["Relaxed BeH₂: space group Ibam, 18 atoms in the primitive cell, 7.51 Å³ per atom, 0.81 g/cm³", "Neighbours: Be1 has 4 H at 1.42 Å [BeH₄ tetrahedron, angles 98 to 118°]. Be2 has 4 H at 1.42 Å [BeH₄ tetrahedron]. H1 has 2 Be at 1.42 Å (121° apart). H2 has 2 Be at 1.42 Å (120° apart). The shortest Be–Be distance is 2.46 Å.", "Formation energy: −0.081 eV per atom, from hcp Be (space group P6_3/mmc) and H₂ molecules.", "Magnetism: no moments survive from a start with parallel spins.", "Band gap (r²SCAN+D3): 5.93 eV, direct, at the zone-boundary point k = (0, 1, 0). Here k is in the reciprocal axes of the conventional cell."]}, "run_times": {"this_calculation": ["r²SCAN+D3 single point, 2 runs (18 atoms): 8 s (320 k-points) and 9 s (81 k-points, spin-polarised) on 4 vCPUs (Intel Xeon).", "r²SCAN+D3 relaxation (18 atoms, 81 k-points, 7 steps): 9 s on 4 vCPUs (Intel Xeon).", "r²SCAN+D3 single point with band energies, 3 runs (18 atoms, 81 k-points): from 3 s (bands at 18 k-points) to 10 s (bands at 76 k-points) on 4 vCPUs, summing to 17 s.", "s-dftd3, D3 dispersion energies at several volumes (18 atoms): 1 s on 4 vCPUs (AMD EPYC).", "Together these used 2.9 vCPU-minutes."]}}